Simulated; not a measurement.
{"series": "Crystals of M(hfac)(Me)2 (hfac is FC(F)(F)C(=O)C=C([O-])C(F)(F)F; Me is [CH3-])", "what_changes": "the metal M, or the crystal's form", "about": "These values are gathered from the members' own records, and the series may have further members that aren't given here. A pair of members is compared in the methods that have both. The methods disagree on it if two put it in opposite orders, each by more than any stated margin, and it's otherwise too close to tell if one is within that margin. Signs are counted likewise. A percentage is null where the mean size is within the margin. Agreement between methods doesn't show that they're right.", "quantities": [{"quantity": "the static energy of sublimation, in kJ/mol", "methods_and_checks": ["Plane-wave PAW DFT in VASP 6.6.1, at 520 eV, without spin–orbit coupling. rev-vdW-DF2 relaxed the crystal, with its cell and in its starting symmetry unless a mode at Γ proved clearly unstable, and the free molecule. r²SCAN-D4, r²SCAN+rVV10 and, in all but the dearest crystals, PBE0-D4 are single points on those structures. The compound is taken to stay this crystal and to evaporate whole: melting, other crystal forms, the loss of a ligand and decomposition weren't calculated, so a value doesn't show that it can be sublimed. In a check against measurements, rev-vdW-DF2 met our marks for enthalpies and temperatures, but missed our mark for changes between like compounds. They're mostly halides, carbonyls, cyclopentadienyls and β-diketonates, with no amide or alkoxide. Some vibrations, single points and gases' shapes were redone after its first scores. On 69 measured crystals the enthalpy's mean error was 13% in rev-vdW-DF2, 13% in r²SCAN-D4, 19% in r²SCAN+rVV10 and 11% in PBE0-D4, with biases of +8%, +3%, +17% and +3%. Part of that is the measurements', as two of one compound differ by 13% on average, in the 39 that have several. In rev-vdW-DF2 the change between 92 like pairs was off by 14 kJ/mol (81% of its mean size), with the right sign in 40 of the 53 changes of 10 kJ/mol or more. On 29, the kelvins at which a measured pressure is reached were off by 8%, 12%, 8% and 12%, in that order of methods, and the pressures by a mean 1.0, 1.6, 1.0 and 1.7 powers of ten. For the 16 metal-organics, hypothetical packings included, log10 of the calculated pressure over the measured one averaged +1.2, +1.9, +0.1 and +2.4, and 9 M(acac)3's entropies of sublimation were 12 to 20% too high, which r²SCAN+rVV10's high enthalpies offset. Hypothetical packings were off by 24% in 25 enthalpies and 15% in 6 temperatures, in rev-vdW-DF2. The worst temperature, ZrBr4's, was off by -44%."], "members": [{"member": "Al(hfac)(Me)2 in I4_1/a, hypothetical, packed as its analogue in COD 4320896", "rev-vdW-DF2": 64.8, "r²SCAN-D4": 61.6, "r²SCAN+rVV10": 74.1, "PBE0-D4": 55.2}, {"member": "Ga(hfac)(Me)2 in I4_1/a, hypothetical, packed as its analogue in COD 4320896", "note": "Free Ga(hfac)(Me)2 has 1 mode under 15 cm⁻¹ in size. Unless it's only a group's turning, such a mode swings too far in the harmonic model, and each may overstate the pressure two to four times.", "rev-vdW-DF2": 70.7, "r²SCAN-D4": 70.2, "r²SCAN+rVV10": 81.8, "PBE0-D4": 65.7}, {"member": "In(hfac)(Me)2 in I4_1/a, COD 4320896", "note": "The relaxed volume is unusually far from the measured one. Free In(hfac)(Me)2 has 1 mode under 15 cm⁻¹ in size. Unless it's only a group's turning, such a mode swings too far in the harmonic model, and each may overstate the pressure two to four times.", "rev-vdW-DF2": 89.8, "r²SCAN-D4": 91.0, "r²SCAN+rVV10": 107.8, "PBE0-D4": 79.1}], "agreement": {"margin": 2.0, "all methods": {"on_each_member's_sign": {"agree": 3, "disagree": 0}, "on_each_pair's_order": {"agree": 3, "disagree": 0}}, "r²SCAN-D4 against rev-vdW-DF2": {"on_each_member's_sign": {"agree": 3, "disagree": 0}, "on_each_pair's_order": {"agree": 3, "disagree": 0}, "mean_difference": -0.833, "mean_absolute_difference_as_percent_of_the_mean_size": 2.2, "mean_absolute_difference_in_changes_between_members_as_percent_of_their_mean_size": 17.6}, "r²SCAN+rVV10 against rev-vdW-DF2": {"on_each_member's_sign": {"agree": 3, "disagree": 0}, "on_each_pair's_order": {"agree": 3, "disagree": 0}, "mean_difference": 12.8, "mean_absolute_difference_as_percent_of_the_mean_size": 17.0, "mean_absolute_difference_in_changes_between_members_as_percent_of_their_mean_size": 34.8}, "PBE0-D4 against rev-vdW-DF2": {"on_each_member's_sign": {"agree": 3, "disagree": 0}, "on_each_pair's_order": {"agree": 3, "disagree": 0}, "mean_difference": -8.43, "mean_absolute_difference_as_percent_of_the_mean_size": 11.2, "mean_absolute_difference_in_changes_between_members_as_percent_of_their_mean_size": 22.8}}}, {"quantity": "the temperature at which the crystal's vapour pressure is 133 Pa, in K", "methods_and_checks": ["Plane-wave PAW DFT in VASP 6.6.1, at 520 eV, without spin–orbit coupling. rev-vdW-DF2 relaxed the crystal, with its cell and in its starting symmetry unless a mode at Γ proved clearly unstable, and the free molecule. r²SCAN-D4, r²SCAN+rVV10 and, in all but the dearest crystals, PBE0-D4 are single points on those structures. The compound is taken to stay this crystal and to evaporate whole: melting, other crystal forms, the loss of a ligand and decomposition weren't calculated, so a value doesn't show that it can be sublimed. Every method shares rev-vdW-DF2's harmonic vibrations. The crystal has no thermal expansion or disorder, which overstates the entropy of sublimation and the pressure. The gas is ideal, with one conformer and any mirror image. Above its melting point the real pressure is the liquid's, which is lower. In a check against measurements, rev-vdW-DF2 met our marks for enthalpies and temperatures, but missed our mark for changes between like compounds. They're mostly halides, carbonyls, cyclopentadienyls and β-diketonates, with no amide or alkoxide. Some vibrations, single points and gases' shapes were redone after its first scores. On 69 measured crystals the enthalpy's mean error was 13% in rev-vdW-DF2, 13% in r²SCAN-D4, 19% in r²SCAN+rVV10 and 11% in PBE0-D4, with biases of +8%, +3%, +17% and +3%. Part of that is the measurements', as two of one compound differ by 13% on average, in the 39 that have several. In rev-vdW-DF2 the change between 92 like pairs was off by 14 kJ/mol (81% of its mean size), with the right sign in 40 of the 53 changes of 10 kJ/mol or more. On 29, the kelvins at which a measured pressure is reached were off by 8%, 12%, 8% and 12%, in that order of methods, and the pressures by a mean 1.0, 1.6, 1.0 and 1.7 powers of ten. For the 16 metal-organics, hypothetical packings included, log10 of the calculated pressure over the measured one averaged +1.2, +1.9, +0.1 and +2.4, and 9 M(acac)3's entropies of sublimation were 12 to 20% too high, which r²SCAN+rVV10's high enthalpies offset. Hypothetical packings were off by 24% in 25 enthalpies and 15% in 6 temperatures, in rev-vdW-DF2. The worst temperature, ZrBr4's, was off by -44%."], "members": [{"member": "Ga(hfac)(Me)2 in I4_1/a, hypothetical, packed as its analogue in COD 4320896", "note": "Free Ga(hfac)(Me)2 has 1 mode under 15 cm⁻¹ in size. Unless it's only a group's turning, such a mode swings too far in the harmonic model, and each may overstate the pressure two to four times.", "rev-vdW-DF2": 238.0, "r²SCAN-D4": 236.0, "r²SCAN+rVV10": 278.0, "PBE0-D4": 220.0}, {"member": "In(hfac)(Me)2 in I4_1/a, COD 4320896", "note": "The relaxed volume is unusually far from the measured one. Free In(hfac)(Me)2 has 1 mode under 15 cm⁻¹ in size. Unless it's only a group's turning, such a mode swings too far in the harmonic model, and each may overstate the pressure two to four times.", "rev-vdW-DF2": 277.0, "r²SCAN-D4": 281.0, "r²SCAN+rVV10": 337.0, "PBE0-D4": 242.0}], "agreement": {"margin": 5.0, "all methods": {"on_each_member's_sign": {"agree": 2, "disagree": 0}, "on_each_pair's_order": {"agree": 1, "disagree": 0}}, "r²SCAN-D4 against rev-vdW-DF2": {"on_each_member's_sign": {"agree": 2, "disagree": 0}, "on_each_pair's_order": {"agree": 1, "disagree": 0}, "mean_difference": 1.0, "mean_absolute_difference_as_percent_of_the_mean_size": 1.2, "mean_absolute_difference_in_changes_between_members_as_percent_of_their_mean_size": 15.4}, "r²SCAN+rVV10 against rev-vdW-DF2": {"on_each_member's_sign": {"agree": 2, "disagree": 0}, "on_each_pair's_order": {"agree": 1, "disagree": 0}, "mean_difference": 50.0, "mean_absolute_difference_as_percent_of_the_mean_size": 19.4, "mean_absolute_difference_in_changes_between_members_as_percent_of_their_mean_size": 51.3}, "PBE0-D4 against rev-vdW-DF2": {"on_each_member's_sign": {"agree": 2, "disagree": 0}, "on_each_pair's_order": {"agree": 1, "disagree": 0}, "mean_difference": -26.5, "mean_absolute_difference_as_percent_of_the_mean_size": 10.3, "mean_absolute_difference_in_changes_between_members_as_percent_of_their_mean_size": 43.6}}}]}